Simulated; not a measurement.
{"formula": "Ir2PdAl8", "space_group": "Immm", "property": "orbital make-up of the electronic states", "method": {"name": "r²SCAN, with Löwdin's projections of the states", "program": "our DFT code", "known_error": "In our tests on 61 crystals, our DFT code and VASP agreed within 0.05 eV on a centre and 1 point on a share nine times in ten, but another choice of orbitals often changes a share by 10 to 60% of itself, and typically moves a centre by 0.1 eV, or by 0.3 for an early metal's d and 0.7 for a metal's p."}, "notes": ["Our DFT code projects the states on free atoms' orbitals, made orthogonal by Löwdin's method, and our own script averages over energy, so counts and shares are approximate.", "A shell's centre is the mean energy of the middle 80% of its filled states, over all its element's atoms, and its marks are the means around their 10% and 90% points. Its count includes its share of the bonds, so a formally empty shell has one too.", "Energies are from the Fermi level, and states are counted down to −12 eV, or −17 for Al 3p. A shell may have gaps between its marks, so its centre is a mean and needn't be a level. Weight in a distant band can pull a mark far out, and the centre too.", "Densities of states are of both spins, and are converged to about 5%, except beside narrow peaks and in dips. Those at the Fermi level are averaged over about 0.1 eV, so beside a steep edge they take in its tail.", "The rest of the states lies in shells that aren't named, such as most elements' outer s, or in no orbital, as between the atoms. Most metals' empty p shells aren't projected on, so their neighbours' counts and shares take in part of that weight.", "These states are calculated without spin–orbit coupling, which would split Ir 5d."], "structure": {"cell": {"a": 4.016, "b": 7.141, "c": 11.57}, "sites": [["Ir", "4i", 0, 0, 0.3105], ["Pd", "2a", 0, 0, 0], ["Al", "4h", 0, 0.1919, 0.5], ["Al", "4j", 0.5, 0, 0.1521], ["Al", "8l", 0, 0.2764, 0.1613]], "relaxed_in": "r²SCAN", "starting_structure": "a calculated one from the Alexandria database"}, "values": {"filled_shells": {"Ir 5d": {"electrons_per_atom": 8.2, "centre_eV": -3.99, "lower_mark_eV": -6.2, "upper_mark_eV": -2.0}, "Pd 4d": {"electrons_per_atom": 9.3, "centre_eV": -4.76, "lower_mark_eV": -6.3, "upper_mark_eV": -3.0}, "Al 3p": {"electrons_per_atom": 2.1, "centre_eV": -4.92, "lower_mark_eV": -9.2, "upper_mark_eV": -1.2}}, "states_at_the_fermi_level_per_eV_per_atom": 0.23, "mean_states_per_eV_per_atom_in_ranges_from_the_fermi_level": {"−1.5 to 0 eV": 0.25, "−0.3 to 0 eV": 0.19, "0 to 0.3 eV": 0.3, "0 to 1.5 eV": 0.37}, "shares_at_the_fermi_level_percent": {"Al 3p": 52, "Ir 5d": 16, "Pd 4d": 6, "the rest": 26}, "states_at_the_fermi_level_per_eV_per_atom_of_its_element": {"Ir 5d": 0.2, "Pd 4d": 0.16, "Al 3p": 0.17}}, "ground_state": {"method": "r²SCAN", "program": "our DFT code", "energy_above_hull_meV_per_atom": 107, "magnetic_order": "none"}, "notes_on_the_results": {"notes": ["Within 1.5 eV of the Fermi level the density of states, per eV and atom and averaged over about 0.1 eV, is highest (0.49) at +0.90 eV. Within 1.5 eV of the Fermi level it is lowest (0.18) at −0.30 eV."]}, "run_times": {"this_property": ["Our DFT code, r²SCAN single point with density of states (11 atoms, 10×10×10 k-mesh, 19×19×19 k-mesh for the density of states): 81 s on 16 vCPUs (Intel Xeon)."]}}